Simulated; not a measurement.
{"formula": "SrNiIn4", "space_group": "Cmcm", "property": "surface energy and work function", "of": {"face": "(1 0 0)", "termination": "SrNiIn4, with SrNiIn4 at 2.24 Å beneath it as cut"}, "method": {"name": "r²SCAN on a slab", "program": "dft", "known_error": "In our r²SCAN tests, work functions were 0.2 eV too low on average and up to 0.7 (37 faces of 16 crystals), and five elements' mean surface energies within 21% of measurement; compounds' are untested."}, "notes": ["The slab has no spin, so any moment that Ni would take up at the face is left out.", "The surface stress is rough: in our test on one face of a metal, it went from 0.8 to 1.9 N/m with the mesh and the thickness.", "The cut breaks 15.9 In–In (3.12 to 3.31 Å), 12.7 Sr–In (3.36 to 3.56 Å), 6.4 Ni–In (2.74 Å) and 3.2 Sr–Ni (3.47 Å) bonds per nm², for the two new faces together.", "The slab is bare and stoichiometric. A learned potential (PET-OMat) chose its cut and starting positions, from which r²SCAN relaxed it. A reconstruction may have been missed, and no other thickness was tried."], "values": {"surface_energy_J_per_m2": 0.81, "work_function_eV": 3.81, "tensile_surface_stress_averaged_over_directions_N_per_m": 1.2, "outer_atoms_move_out_from_slab_middle_A": {"Sr": 0.13, "Ni": -0.2, "In": {"least": -0.07, "greatest": 0.11}}}, "structure": {"cell": {"a": 4.488, "b": 17.168, "c": 7.316}, "sites": [["Sr", "4c", 0, 0.3797, 0.25], ["Ni", "4c", 0, 0.7256, 0.25], ["In", "4a", 0, 0, 0], ["In", "4c", 0, 0.5769, 0.25], ["In", "8f", 0, 0.1906, 0.0502]], "relaxed_in": "r²SCAN", "starting_structure": "a calculated one from the Materials Project", "slab": {"atoms": 60, "thickness_A": 11.2, "surface_cell": {"a": 7.32, "b": 17.17, "gamma": 90.0}}}, "ground_state": {"method": "r²SCAN", "program": "dft", "energy_above_hull_meV_per_atom": 16, "magnetic_order": "none"}, "run_times": {"this_property": ["The learned potential PET-OMat, first guess at the structure, which DFT may not use (12 atoms): 11 s on 4 vCPUs (AMD EPYC).", "The learned potential PET-OMat, screening and relaxations of candidate slabs, 3 runs (at most 112 atoms): from 36 s (1 face) to 4.6 min (14 faces) on 16 vCPUs (AMD EPYC), summing to 6.1 min.", "r²SCAN relaxation in a fixed cell, 4 runs (cell with vacuum): from 44 s (24 atoms, 45 k-points, 5 steps) to 3.2 min (48 atoms, 20 k-points, 5 steps) on 16 vCPUs (AMD EPYC), summing to 5.9 min.", "r²SCAN single point, 3 runs: from 48 s (48 atoms, 56 k-points, cell with vacuum) to 2.5 min (48 atoms, 35 k-points, cell with vacuum) on 16 vCPUs, summing to 5.0 min.", "r²SCAN single point, 4 runs: from 76 s (12 atoms, 832 k-points) to 6.1 min (60 atoms, 32 k-points, cell with vacuum) on 4 vCPUs, summing to 14 min.", "r²SCAN single point (24 atoms, 448 k-points): 5 s on one H100 GPU.", "Together these used 5.5 vCPU-hours and 5 s of an H100.", "These runs were for 4 cuts of its faces together."]}}